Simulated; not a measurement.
{"formula": "K3LaSb2O6", "space_group": "P-3m1", "property": "band gap under pressure", "method": {"name": "r²SCAN, from cells of slightly less and more volume with the shape and atoms relaxed, at 0 K", "program": "dft", "known_error": "In our tests of r²SCAN on nine mostly stiff crystals without moments, the gap's dE/d ln V was on average 1.0 eV from the measured one and its dE/dP 7 meV per GPa, though a soft crystal's error per GPa can be many times that."}, "notes": ["The slopes leave out spin–orbit coupling, which can change them.", "The remaining notes are on the crystal's structure and ground state.", "The gap in r²SCAN is typically 20 to 30% too narrow, by our tests."], "caution": "Some of these results are doubtful; see the notes after them.", "structure": {"cell": {"a": 6.216, "c": 7.171}, "sites": [["K", "1a", 0, 0, 0], ["K", "2d", "1/3", "2/3", 0.3594], ["La", "1b", 0, 0, 0.5], ["Sb", "2d", "1/3", "2/3", 0.8343], ["O", "6i", 0.1773, 0.8227, 0.7005]], "relaxed_in": "r²SCAN", "starting_structure": "a guess, made by putting other elements into another crystal's structure, and relaxing or resizing it with learned potentials"}, "values": {"gap_slope_with_pressure_meV_per_GPa": 7.4, "gap_slope_with_log_volume_eV": -0.28, "least_direct_gap_slope_with_log_volume_eV": -0.06, "hydrostatic_bulk_modulus_GPa": 37.8}, "ground_state": {"method": "r²SCAN", "program": "dft", "energy_above_hull_meV_per_atom": 0, "band_gap_eV": 3.42, "band_gap_with_spin_orbit_eV": 3.42, "magnetic_order": "none"}, "notes_on_the_results": {"notes": ["With 2% less and more volume (steps of 0.02 in ln V), and the shape and atoms relaxed, the pressure changes by +0.80 and −0.71 GPa, which is a bulk modulus of 37.8 GPa. Each 1% of volume changes a by 0.23% and c by 0.53%.", "The r²SCAN gap changes by +6 meV when squeezed and by −5 meV when stretched, so dE/d ln V is −0.28 eV and dE/dP is 7.4 meV per GPa.", "The least direct gap changes by +1 meV when squeezed and by −2 meV when stretched, so its dE/d ln V is −0.06 eV and its dE/dP is 1.6 meV per GPa.", "A slope of under 1 eV in the volume is within the method's error, so even its sign is unsure."]}, "run_times": {"this_property": ["r²SCAN relaxation in a fixed cell, 5 runs (12 atoms, 180 k-points): from 4 s (3 steps) to 18 s (5 steps) on 16 vCPUs, summing to 52 s.", "r²SCAN single point with band energies, 3 runs (12 atoms, 4×4×4 k-mesh, bands at 37 k-points): 14 to 22 s each on 4 vCPUs (Intel Xeon), summing to 52 s.", "Together these used 17 vCPU-minutes."]}}